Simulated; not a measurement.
{"formula": "EuCu4Ga", "space_group": "Cmmm", "property": "plasma frequency and Fermi velocity", "method": {"name": "r²SCAN", "program": "The DFT code and BoltzTraP2 26.3.1", "known_error": "In our tests on 28 metals, its plasma frequencies missed the measured ones by 13% in the median and were mostly too high, most of all in the magnets Fe and FeSn, at 1.7 and 2.6 times the measured."}, "notes": ["BoltzTraP2 interpolated the bands from 3828 irreducible k-points. The sums over the Fermi surface are at 300 K, without spin–orbit coupling. The plasma frequency is Drude's, unscreened. All electrons are taken to have one mean free path λ, which isn't calculated. Correlations that make electrons heavier are left out.", "These are the figures of the magnetic order that is given, and can change much with that order.", "The remaining notes are on the crystal's structure and ground state.", "r²SCAN puts Eu's filled 4f levels too high, which narrows the gap of a compound of divalent Eu or closes it, and its volume can be 5% too small. It also binds trivalent Eu too weakly, by about 0.6 eV for each Eu atom beyond its usual error, in our test against measurement.", "r²SCAN can choose the wrong magnetic order in a metal."], "caution": "The crystal's structure or ground state is in some doubt; see the notes after the results.", "structure": {"cell": {"a": 5.193, "b": 8.893, "c": 4.075}, "sites": [["Eu", "2a", 0, 0, 0], ["Cu", "4f", 0.25, 0.25, 0.5], ["Cu", "4i", 0, 0.3313, 0], ["Ga", "2c", 0.5, 0, 0.5]], "relaxed_in": "r²SCAN", "starting_structure": "a guess, made by putting other elements into another crystal's structure, and relaxing or resizing it with learned potentials"}, "values": {"plasma_frequency_eV": 4.93, "rms_fermi_velocity_1e5_m_per_s": 5.04, "resistivity_times_mean_free_path_1e-16_ohm_m2": 10.9, "lowest_plasma_frequency_eV": 3.94, "highest_plasma_frequency_eV": 5.75, "resistivity_times_mean_free_path_along_best_axis_1e-16_ohm_m2": 8.46, "resistivity_times_mean_free_path_along_worst_axis_1e-16_ohm_m2": 16.2}, "ground_state": {"method": "r²SCAN", "program": "dft", "energy_above_hull_meV_per_atom": 0, "magnetic_order": "antiferromagnetic", "kind_of_order_is_decided_in_this_method": false}, "notes_on_the_results": {"notes": ["The plasma frequency is 5.75 eV along c, 4.92 along b and 3.94 along a, with a root mean square of 4.93. On their own k-mesh, these sums have 0.57 states per eV and atom at the Fermi level.", "The resistivity times λ is 8.46 × 10⁻¹⁶ Ω m² along c, 10.4 along b and 16.2 along a, with a harmonic mean of 10.9.", "The remaining notes are on the crystal's structure and ground state.", "The magnetic order is undecided, since the lowest states are too close to rank with confidence."]}, "run_times": {"this_property": ["r²SCAN single point with band energies, 23 runs (12 atoms, 500 k-points, spin-polarised): from 28 s (bands at 348 k-points) to 95 s (bands at 231 k-points) on 16 vCPUs, summing to 24 min.", "BoltzTraP2, band interpolation and Boltzmann transport, 4 runs (12 atoms, 24 bands): from 17 s (72 irreducible k-points) to 28 s (1,352 irreducible k-points) on 4 vCPUs (AMD EPYC), summing to 87 s.", "BoltzTraP2, band interpolation and Boltzmann transport (12 atoms, 24 bands, 3,828 irreducible k-points): 59 s on 32 vCPUs (AMD EPYC).", "Together these used 7.1 vCPU-hours."]}}